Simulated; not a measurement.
{"film": "amorphous Nb₂O₅", "guest": "Sr", "charge": "+2", "method": "Plane-wave PAW DFT in our DFT code, at Γ, in fixed periodic cells with one added atom of the guest. Many starts were proposed by a learned potential, and r²SCAN found every structure here, with a cutoff of 330 eV, coarse grids and a held total spin. Energies are single points at those structures, with a free spin and the program's search for lower electronic states, in r²SCAN, r²SCAN+rVV10 and PBEsol at 570 eV, and in HSE06 and DD-PBE0 at 510 eV. (The cutoffs are smooth, and the program's warnings quote their upper ends, 10% higher.) Another method may prefer another site, spin or path than r²SCAN's. DD-PBE0 is PBE0 with 1/ε∞ of exact exchange, here 0.21. A full shell with a wide gap was tested for a magnetic state only in r²SCAN. There is no spin–orbit coupling, and no thermal or zero-point term. A cell's highest filled and lowest empty Kohn–Sham levels are given where they lie at the guest, shifted for its images, which can put them outside the gap.", "cells": "The film is modelled by 6 periodic cells, with no surface, which were chosen from 8 for a low energy and a wide gap. First the learned potential PET-MAD-S 1.6 quenched them from the melt at a median rate of about 60 K/ps, with springs to keep hot anions from pairing. r²SCAN, in an earlier build of our DFT code, then aged each by keeping whichever of over 100 local disturbances lowered it, and r²SCAN+rVV10 relaxed it to zero stress. This record uses 2 of them.", "check_against_measurements": "This film and charge haven't been checked. In the method's main check, which it missed, singly charged ions' barriers in SiO₂ and As₂Se₃ were about a quarter too low. Six looser comparisons were from 56% too low to 31% too high, and four disputed or doubtful measurements were missed by factors of 2 to 9.", "known_errors": "Cells' barriers scatter by a median 21% of their mean. A missed chain leaves a barrier too high, and a missed site too low. Searched twice as hard from another seed, 11 barriers under 2.8 eV moved by a mean of 7% (37% at worst). Higher ones are usually too high: 11 moved by a mean of 12% (39% at worst), mostly downwards. The RPA, at r²SCAN's structures, differed from 113 full shells' barriers by a mean of 4%, and VASP's r²SCAN from 14 barriers by 1%. In cells four times as large, 9 barriers at charge +1 moved by a mean of 1.4%, and 3 other saddles weren't found again. Real films have rarer and deeper traps, and other defects, than a few small cells do.", "film_alone": {"atoms_in_a_cell": {"Nb": 30, "O": 75}, "density_g_per_cm3": 4.68, "r²SCAN_permittivity_at_Γ_as_a_median_of_three_cells": {"static": 28.26, "optical": 4.8}, "gap_at_Γ_eV": {"r²SCAN": 3.12, "r²SCAN+rVV10": 3.12, "PBEsol": 2.72, "HSE06": 4.12, "DD-PBE0": 4.53}}, "definitions": "A cell's barrier is the highest top on the lowest chain of hops found that takes the guest from its lowest site to a site at least 10 Å away, and counts from the lowest site. The search, in r²SCAN, pulled the guest from the low sites in many directions, ran elastic bands between some of them, converged the saddles that mattered, and relaxed to both sides of each. The other methods were run only at the first site and r²SCAN's one or two highest tops, so they can miss their own highest. It's that atom's own barrier, with no field and no other defect. The charge is the whole cell's, and the barrier has no correction for its images. The film's strain energy is that of its atoms as they stand, with the guest taken away, over the untouched film. Its lasting change compares the last site with the first, each emptied and relaxed. Two of the film's atoms count as bonded up to 0.33 Å over their covalent radii's sum, unless both are Si, Ge, B or P and they share two or more N, O or C neighbours. A bond is listed as broken or made only if their distance also changes by over 0.5 Å, and a metal's contacts with metals, Si or Ge aren't listed.", "this_charge's_mean_energy_over_the_stablest_at_mid-gap_eV": {"r²SCAN": 0.0, "HSE06": 0.0}, "methods_spread_percent_of_r²SCAN's": 12, "methods_agree_on_the_cells'_order": true, "by_cell": {"cell 1": {"search": "8 paths that a learned potential proposed, 499 pulls and 9 bands met 150 sites and 38 converged saddles, in 17,928 force calls, of which the last 9,241 gained little or nothing.", "r²SCAN": {"lowest_site": {"film's_bonds_changed": {"broken": {"Nb–O": 2}}, "neighbours_Å": "O 2.44, O 2.53, O 2.57, O 2.59, O 2.60, O 2.73, O 2.86", "guest's_Bader_charge_e": 1.7, "cell's_moment_μB": 0, "film's_strain_energy_eV": 1.23, "atoms_within_3.6_Å_of_the_guest_xyz": "O 1.57 1.85 -0.28; O -0.63 -1.78 1.69; O -1.99 0.75 1.44; O 2.21 -0.73 -1.12; O 0.18 -2.46 -0.84; O 0.06 1.04 -2.52; O 0.25 0.47 2.80; O -0.83 3.01 -0.88; Nb 0.84 2.66 -1.86; Nb -1.33 -0.68 3.07; O -3.46 -0.67 -0.24; O -0.27 2.95 1.93; Nb 1.66 -2.36 -2.07; Nb -0.66 -3.43 0.63"}, "highest_top": {"distance_from_the_lowest_site_Å": 5.2, "film's_bonds_changed_since_then": {"made": {"Nb–O": 2}}, "neighbours_Å": "O 2.29, O 2.31, O 2.39, O 2.46, O 2.59, O 2.60, O 2.71, O 3.19", "guest's_Bader_charge_e": 1.59, "cell's_moment_μB": 0, "film's_strain_energy_eV": 2.47, "atoms_within_3.6_Å_of_the_guest_xyz": "O 0.21 2.20 0.58; O -0.46 -2.02 1.02; O -0.05 -1.52 -1.84; O 0.47 1.18 -2.10; O 1.40 -0.25 2.17; O -0.86 0.68 2.36; O -2.40 -0.95 -0.84; Nb -1.09 -2.63 -0.67; Nb -0.14 2.77 -1.30; Nb 0.99 1.71 2.35; O -2.10 1.95 -1.41; Nb 1.05 -2.12 2.54; Nb 0.50 -0.35 -3.43"}, "hops": [{"top_eV": 2.63, "neighbours_at_the_top_Å": "O 2.27, O 2.34, O 2.42, O 2.47, O 2.51, O 2.90, O 2.97", "next_site_eV": 1.25, "neighbours_there_Å": "O 2.44, O 2.46, O 2.49, O 2.58, O 2.62, O 2.62, O 2.65, O 2.73, O 2.77", "guest_moves_Å": 4.8, "film's_largest_move_Å": 0.9}, {"top_eV": 2.73, "neighbours_at_the_top_Å": "O 2.28, O 2.31, O 2.34, O 2.39, O 2.57, O 2.67", "next_site_eV": 1.08, "neighbours_there_Å": "O 2.36, O 2.41, O 2.46, O 2.47, O 2.51, O 2.57, O 2.63", "guest_moves_Å": 3.2, "film's_largest_move_Å": 0.7, "lesser_sites_passed": 1}, {"top_eV": 2.12, "neighbours_at_the_top_Å": "O 2.26, O 2.33, O 2.43, O 2.46, O 2.53, O 2.77, O 3.05", "next_site_eV": 1.09, "neighbours_there_Å": "O 2.42, O 2.42, O 2.50, O 2.56, O 2.56, O 2.60, O 2.64, O 3.12, O 3.17", "guest_moves_Å": 4.6, "film's_largest_move_Å": 0.8, "lesser_sites_passed": 3}, {"top_eV": 3.49, "neighbours_at_the_top_Å": "O 2.29, O 2.31, O 2.39, O 2.46, O 2.59, O 2.60, O 2.71, O 3.19", "next_site_eV": 1.82, "neighbours_there_Å": "O 2.37, O 2.44, O 2.46, O 2.49, O 2.55, O 2.60, O 2.63, O 2.68", "guest_moves_Å": 3.7, "film's_largest_move_Å": 1.0}, {"top_eV": 2.76, "neighbours_at_the_top_Å": "O 2.37, O 2.40, O 2.41, O 2.45, O 2.50, O 2.52, O 2.65, O 2.98", "next_site_eV": 0.98, "neighbours_there_Å": "O 2.43, O 2.52, O 2.53, O 2.58, O 2.61, O 2.62, O 2.65, O 2.93", "guest_moves_Å": 6.7, "film's_largest_move_Å": 1.0, "lesser_sites_passed": 4}], "film's_bonds_changed_at_the_end": {"broken": {"Nb–O": 2}, "made": {"Nb–O": 2}}, "lasting_change_in_the_film_eV": 0.0}}, "cell 2": {"search": "3 paths that a learned potential proposed, 444 pulls and 20 bands met 117 sites and 49 converged saddles, in 15,937 force calls, of which the last 3,785 gained little or nothing.", "r²SCAN": {"lowest_site": {"film's_bonds_changed": {"broken": {"Nb–O": 3}, "made": {"Nb–O": 6}}, "neighbours_Å": "O 2.40, O 2.46, O 2.50, O 2.57, O 2.65, O 2.66, O 2.94", "guest's_Bader_charge_e": 1.68, "cell's_moment_μB": 0, "film's_strain_energy_eV": 0.7, "atoms_within_3.6_Å_of_the_guest_xyz": "O -1.41 1.38 1.38; O 0.41 -2.35 0.58; O 0.51 0.77 -2.32; O -1.83 -0.62 -1.69; O -1.65 -1.19 1.70; O 1.29 2.15 0.90; O -0.90 2.65 -0.88; O 1.92 -1.10 2.58; Nb -0.69 3.16 1.09; Nb -1.78 0.36 3.02; Nb -0.62 -0.58 -3.47"}, "highest_top": {"distance_from_the_lowest_site_Å": 5.1, "film's_bonds_changed_since_then": {"broken": {"Nb–O": 8}, "made": {"Nb–O": 5}}, "neighbours_Å": "O 2.30, O 2.53, O 2.58, O 2.59, O 2.64, O 2.83, O 2.96, O 3.03, O 3.04", "guest's_Bader_charge_e": 1.66, "cell's_moment_μB": 0, "film's_strain_energy_eV": 1.8, "atoms_within_3.6_Å_of_the_guest_xyz": "O 0.48 -1.47 -1.70; O 0.21 -2.17 1.29; O 1.55 1.52 1.39; O -1.59 1.71 1.12; O -0.60 0.83 -2.43; O -0.36 0.10 2.81; O -2.39 -0.94 1.47; O 2.03 0.94 -2.04; O 0.35 2.91 -0.77; Nb 0.12 2.00 2.28; Nb 1.05 -0.28 -3.07; Nb -1.06 -1.88 2.49; Nb -0.73 2.67 -2.18"}, "hops": [{"top_eV": 1.74, "neighbours_at_the_top_Å": "O 2.41, O 2.45, O 2.46, O 2.47, O 2.49, O 2.62, O 2.66, O 2.78, O 3.10", "next_site_eV": 1.34, "neighbours_there_Å": "O 2.37, O 2.43, O 2.44, O 2.47, O 2.50, O 2.61, O 2.87, O 3.00", "guest_moves_Å": 3.5, "film's_largest_move_Å": 1.4, "lesser_sites_passed": 2}, {"neighbours_at_the_top_Å": "O 2.30, O 2.53, O 2.58, O 2.59, O 2.64, O 2.83, O 2.96, O 3.03, O 3.04", "next_site_eV": 1.2, "neighbours_there_Å": "O 2.37, O 2.45, O 2.51, O 2.52, O 2.58, O 2.62, O 2.72", "guest_moves_Å": 3.1, "film's_largest_move_Å": 0.6}, {"top_eV": 1.46, "neighbours_at_the_top_Å": "O 2.37, O 2.46, O 2.48, O 2.58, O 2.63, O 2.68, O 2.80, O 2.86, O 3.01, O 3.17", "next_site_eV": 0.85, "neighbours_there_Å": "O 2.40, O 2.44, O 2.46, O 2.59, O 2.64, O 2.65, O 2.65, O 2.93, O 3.07", "guest_moves_Å": 0.3, "film's_largest_move_Å": 1.5, "lesser_sites_passed": 2}, {"top_eV": 1.46, "neighbours_at_the_top_Å": "O 2.39, O 2.44, O 2.49, O 2.52, O 2.56, O 2.64, O 3.15", "next_site_eV": 0.41, "neighbours_there_Å": "O 2.50, O 2.55, O 2.55, O 2.58, O 2.58, O 2.64, O 2.78", "guest_moves_Å": 3.8, "film's_largest_move_Å": 0.6, "lesser_sites_passed": 1}, {"top_eV": 2.12, "neighbours_at_the_top_Å": "O 2.34, O 2.52, O 2.55, O 2.60, O 2.77, O 2.90, O 3.03, O 3.07", "next_site_eV": 1.27, "neighbours_there_Å": "O 2.35, O 2.41, O 2.47, O 2.49, O 2.57, O 2.72, O 2.73, O 2.79", "guest_moves_Å": 3.3, "film's_largest_move_Å": 1.0, "lesser_sites_passed": 1}], "film's_bonds_changed_at_the_end": {"broken": {"Nb–O": 2}, "made": {"Nb–O": 1}}, "lasting_change_in_the_film_eV": 0.0}}}, "doubts": ["Some of these results are doubtful; see the notes after them."], "notes_on_the_results": {"doubts": ["In cell 2 the guest leaves the film damaged, so a lower way probably exists, which may be a collective one."]}, "run_times": ["further relaxations at one charge, in r²SCAN at the searches' cutoff, in our DFT code, 2 runs (106 atoms): 66 to 88 s each on one H100.", "a stretch of the search for hops, in r²SCAN at the searches' cutoff, in our DFT code, 6 runs (106 atoms): 310 to 957 s each on one H100.", "searches for saddles and their ends with a learned potential, and not DFT, 4 runs (106 atoms): 333 to 712 s each on one shared H100.", "saddles from proposed paths, in r²SCAN at the searches' cutoff, in our DFT code, 2 runs (106 atoms): 89 to 117 s each on one H100.", "single points in r²SCAN, with the search for lower states, in our DFT code, 7 runs (105 to 106 atoms): 158 to 656 s each on 8 vCPUs (AMD EPYC 9755).", "single points in r²SCAN, then r²SCAN+rVV10, then PBEsol, with the search for lower states, in our DFT code, 5 runs (106 atoms): 142 to 202 s each on 8 vCPUs (AMD EPYC 9755).", "single points in HSE06, then DD-PBE0, with the search for lower states, in our DFT code, 5 runs (106 atoms): 16 to 23 s each on one H100.", "relaxations of the film with the guest taken out, in r²SCAN at the searches' cutoff, in our DFT code, 2 runs (105 atoms): 312 to 346 s each on 4 vCPUs (AMD EPYC 9755).", "bands that could complete a lower chain, in r²SCAN at the searches' cutoff, in our DFT code (106 atoms): 31 s on one H100."]}